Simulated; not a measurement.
{"series": "Permittivity and gap: perovskite AZrO₃ with 2 Y for Zr and 1 O vacancy in 8 formula units, in the lowest arrangement found, stress-free", "what_changes": "A", "about": "These values are gathered from the members' own records, and the series may have further members that aren't given here. A pair of members is compared in the methods that have both. The methods disagree on it if two put it in opposite orders, each by more than any stated margin, and it's otherwise too close to tell if one is within that margin. Signs are counted likewise. A percentage is null where the mean size is within the margin. Agreement between methods doesn't show that they're right.", "quantities": [{"quantity": "1000 over the mean static permittivity", "methods_and_checks": ["DFT in VASP at 0 K, in small ordered cells, from structures that the learned potential PET-MAD proposed. Each functional has its own relaxations. A ferroelectric cell's permittivity is that of one frozen domain. So a dopant or strain that makes it more polar can lower it here, and yet raise it at room temperature, by bringing the Curie point nearer. No such permittivity has a check against measurements. Of the checks against measurements that bear on such cells, r²SCAN+rVV10 passed 2 and missed 1, as the members' records say. It missed the check of changes with doping and alloying. A doped cell is one arrangement in one shape of cell, either of which can decide the sign of a change."], "members": [{"member": "Ba", "note": "As the cell repeats, its added Y atoms form endless rows of sites under 4 Å apart. By formal charges, its ions' shifts give a polarisation in µC/cm² of 2.2 in r²SCAN+rVV10, 2.5 in PBEsol and 2.6 in the LDA. Its own record lists a doubt.", "r²SCAN+rVV10": 24.8, "PBEsol": 22.7, "LDA": 25.8}, {"member": "Sr", "note": "As the cell repeats, its added Y atoms form endless rows of sites under 4 Å apart. By formal charges, its ions' shifts give a polarisation in µC/cm² of 3.3 in r²SCAN+rVV10, 3.4 in PBEsol and 3.5 in the LDA. Its own record lists a doubt.", "r²SCAN+rVV10": 31.5, "PBEsol": 28.5, "LDA": 32.4}], "agreement": {"margin": 0.4, "all methods": {"on_each_member's_sign": {"agree": 2, "disagree": 0}, "on_each_pair's_order": {"agree": 1, "disagree": 0}}, "PBEsol against r²SCAN+rVV10": {"on_each_member's_sign": {"agree": 2, "disagree": 0}, "on_each_pair's_order": {"agree": 1, "disagree": 0}, "mean_difference": -2.55, "mean_absolute_difference_as_percent_of_the_mean_size": 9.1, "mean_absolute_difference_in_changes_between_members_as_percent_of_their_mean_size": 13.4}, "LDA against r²SCAN+rVV10": {"on_each_member's_sign": {"agree": 2, "disagree": 0}, "on_each_pair's_order": {"agree": 1, "disagree": 0}, "mean_difference": 0.95, "mean_absolute_difference_as_percent_of_the_mean_size": 3.4, "mean_absolute_difference_in_changes_between_members_as_percent_of_their_mean_size": 1.5}}}, {"quantity": "the permittivity between fields of ±1 MV/cm along the most polarisable axis", "methods_and_checks": ["DFT in VASP at 0 K, in small ordered cells, from structures that the learned potential PET-MAD proposed. Each functional has its own relaxations. For such cells it has no check against measurements. A doped cell is one arrangement in one shape of cell, either of which can decide the sign of a change."], "members": [{"member": "Ba", "note": "As the cell repeats, its added Y atoms form endless rows of sites under 4 Å apart. Its own record lists a doubt.", "r²SCAN+rVV10": 44.0, "PBEsol": 50.0, "LDA": 43.3}, {"member": "Sr", "note": "As the cell repeats, its added Y atoms form endless rows of sites under 4 Å apart. Its own record lists a doubt.", "r²SCAN+rVV10": 38.4, "PBEsol": 44.1, "LDA": 38.4}], "agreement": {"margin": 1.3, "all methods": {"on_each_member's_sign": {"agree": 2, "disagree": 0}, "on_each_pair's_order": {"agree": 1, "disagree": 0}}, "PBEsol against r²SCAN+rVV10": {"on_each_member's_sign": {"agree": 2, "disagree": 0}, "on_each_pair's_order": {"agree": 1, "disagree": 0}, "mean_difference": 5.85, "mean_absolute_difference_as_percent_of_the_mean_size": 14.2, "mean_absolute_difference_in_changes_between_members_as_percent_of_their_mean_size": 5.4}, "LDA against r²SCAN+rVV10": {"on_each_member's_sign": {"agree": 2, "disagree": 0}, "on_each_pair's_order": {"agree": 1, "disagree": 0}, "mean_difference": -0.35, "mean_absolute_difference_as_percent_of_the_mean_size": 0.8, "mean_absolute_difference_in_changes_between_members_as_percent_of_their_mean_size": 12.5}}}, {"quantity": "the gap, in eV", "methods_and_checks": ["DFT in VASP at 0 K, in small ordered cells, from structures that the learned potential PET-MAD proposed. Each functional has its own relaxations, but for the hybrids and any G₀W₀, which are on the r²SCAN+rVV10 structures. Of the checks against measurements that bear on such cells, HSE06 passed 1 and missed none, as the members' records say. A doped cell is one arrangement in one shape of cell, either of which can decide the sign of a change."], "members": [{"member": "Ba", "note": "As the cell repeats, its added Y atoms form endless rows of sites under 4 Å apart. Its own record lists a doubt.", "r²SCAN+rVV10": 2.86, "PBEsol": 2.64, "LDA": 2.62, "HSE06": 3.99, "dielectric-dependent hybrid": 4.38}, {"member": "Sr", "note": "As the cell repeats, its added Y atoms form endless rows of sites under 4 Å apart. Its own record lists a doubt.", "r²SCAN+rVV10": 3.11, "PBEsol": 2.85, "LDA": 2.82, "HSE06": 4.26, "dielectric-dependent hybrid": 4.76}], "agreement": {"margin": 0.02, "all methods": {"on_each_member's_sign": {"agree": 2, "disagree": 0}, "on_each_pair's_order": {"agree": 1, "disagree": 0}}, "PBEsol against r²SCAN+rVV10": {"on_each_member's_sign": {"agree": 2, "disagree": 0}, "on_each_pair's_order": {"agree": 1, "disagree": 0}, "mean_difference": -0.24, "mean_absolute_difference_as_percent_of_the_mean_size": 8.0, "mean_absolute_difference_in_changes_between_members_as_percent_of_their_mean_size": 16.0}, "LDA against r²SCAN+rVV10": {"on_each_member's_sign": {"agree": 2, "disagree": 0}, "on_each_pair's_order": {"agree": 1, "disagree": 0}, "mean_difference": -0.265, "mean_absolute_difference_as_percent_of_the_mean_size": 8.9, "mean_absolute_difference_in_changes_between_members_as_percent_of_their_mean_size": 20.0}, "HSE06 against r²SCAN+rVV10": {"on_each_member's_sign": {"agree": 2, "disagree": 0}, "on_each_pair's_order": {"agree": 1, "disagree": 0}, "mean_difference": 1.14, "mean_absolute_difference_as_percent_of_the_mean_size": 38.2, "mean_absolute_difference_in_changes_between_members_as_percent_of_their_mean_size": 8.0}, "dielectric-dependent hybrid against r²SCAN+rVV10": {"on_each_member's_sign": {"agree": 2, "disagree": 0}, "on_each_pair's_order": {"agree": 1, "disagree": 0}, "mean_difference": 1.58, "mean_absolute_difference_as_percent_of_the_mean_size": 53.1, "mean_absolute_difference_in_changes_between_members_as_percent_of_their_mean_size": 52.0}}}]}